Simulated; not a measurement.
{"formula": "K2MgSn2S6", "space_group": "C2/m", "property": "relaxed structure and formation energy", "method": {"name": "r²SCAN+rVV10", "program": "dft"}, "notes": ["A learned potential took the relaxation's first steps, and DFT finished it. No distortion of lower symmetry was looked for, except any that an order of spins or orbitals brings, so the crystal may be unstable against one.", "The values with spin–orbit coupling rest on a further run, with no atom moved. All the others leave it out.", "The hull is built from a list of measured and predicted phases of these elements, in the same method. Most of those were relaxed by a learned potential and then loosely by DFT, which in a few left the potential's cell as it was.", "A label such as S1 counts that element's sites, in the structure's order.", "The formation energy is relative to bcc K, hcp Mg, grey Sn and orthorhombic S₈.", "Our list of phases has no other structure of this formula, so none was compared.", "The gap in r²SCAN+rVV10 is typically 20 to 30% too narrow, by our tests."], "structure": {"cell": {"a": 6.476, "b": 11.207, "c": 7.758, "beta": 105.77}, "sites": [["K", "4g", 0, 0.163, 0], ["Mg", "2c", 0, 0, 0.5], ["Sn", "4h", 0, 0.3325, 0.5], ["S", "4i", 0.2797, 0, 0.3099], ["S", "8j", 0.2316, 0.1699, 0.6915]], "relaxed_in": "r²SCAN+rVV10", "before_relaxation": {"source": "a guess, made by putting other elements into another crystal's structure, and relaxing or resizing it with learned potentials", "space_group": "C2/m", "cell": {"a": 6.514, "b": 11.269, "c": 7.849, "beta": 105.78}, "sites": [["K", "4g", 0, 0.1651, 0], ["Mg", "2c", 0, 0, 0.5], ["Sn", "4h", 0, 0.3326, 0.5], ["S", "4i", 0.279, 0, 0.3133], ["S", "8j", 0.2303, 0.1701, 0.6888]]}}, "values": {"formation_energy_eV_per_atom": -1.081, "energy_above_hull_meV_per_atom": 0, "cohesive_energy_eV_per_atom": 3.72, "band_gap_eV": 2.16, "gap_is_direct": false, "least_direct_gap_eV": 2.4, "density_g_per_cm3": 3.26, "volume_Å3_per_atom": 24.63, "magnetic_order": "none", "formation_energy_with_spin_orbit_eV_per_atom": -1.078, "band_gap_with_spin_orbit_eV": 2.16, "least_direct_gap_with_spin_orbit_eV": 2.4, "dimensions_of_bonding": 3, "is_polar": false, "nearest_neighbours_Å": {"Sn–S": 2.56, "Mg–S": 2.62, "K–S": 3.15}, "neighbours": {"K": "6 S (2 at 3.15, 2 at 3.16 and 2 at 3.17 Å)", "Mg": "6 S (4 at 2.62 and 2 at 2.63 Å) [MgS₆ octahedron, angles 87 to 93°]", "Sn": "6 S (2 at 2.56, 2 at 2.57 and 2 at 2.58 Å) [SnS₆ octahedron, angles 86 to 92°]", "S1": "2 Sn at 2.57 Å, 1 Mg at 2.63 Å and 2 K at 3.17 Å", "S2": "2 Sn at 2.56 and 2.58 Å, 1 Mg at 2.62 Å and 2 K at 3.15 and 3.16 Å"}, "shortest_distances_of_other_pairs_Å": {"K–K": 3.65, "Mg–Sn": 3.73, "Sn–Sn": 3.73}, "lowest_mixture_of_other_formulas": [{"formula": "K2Sn2S5", "space_group": "C2/c", "share_of_atoms": 0.818, "formation_energy_eV_per_atom": -0.933, "structure_is_from": "the Materials Project"}, {"formula": "MgS", "space_group": "Fm-3m", "share_of_atoms": 0.182, "formation_energy_eV_per_atom": -1.699, "structure_is_from": "the Materials Project"}], "energy_above_that_mixture_meV_per_atom": -9}, "notes_on_the_results": {"notes": ["Through its 6 S, Mg shares edges with 6 Sn. Through its 6 S, Sn shares edges with 3 Mg and 3 Sn. That count leaves out K.", "The relaxed crystal is itself among the listed phases, one built by analogy with a form of Na₂MgSn₂S₆.", "No moments survive from a start with parallel spins.", "The band gap is indirect, from a point near k = (0.13, 0.42, −0.26) to the zone-boundary point k = (0.5, 0.5, −0.5). The least direct gap lies at the zone-boundary point k = (0.5, 0.5, −0.5). Here k is in the reciprocal axes of the conventional cell."], "on_the_method": {"known_error": "On compounds with a large volume per atom in our tests, it missed measured formation enthalpies by 0.06 eV per atom and volumes by 1.7% on average. Its competing phases and elements may have used any of our builds. Put on one zero, their energies agreed within 0.13 meV per atom in nine of ten, but about one magnetic run in fifty ended in another state."}}, "run_times": {"relaxation_and_ground_state": ["The learned potential PET-MAD, first guess at the structure, which DFT may not use (11 atoms): 12 s on 4 vCPUs (AMD EPYC).", "r²SCAN+rVV10 single point, 2 runs (11 atoms): 9 s (3×3×3 k-mesh) and 12 s (32 k-points, spin-polarised) on 4 vCPUs.", "r²SCAN+rVV10 single point (11 atoms, 180 k-points): 8 s on 16 vCPUs (AMD EPYC).", "r²SCAN+rVV10 relaxation (11 atoms, 32 k-points, 5 steps): 9 s on 16 vCPUs (AMD EPYC).", "r²SCAN+rVV10 single point with band energies, 2 runs (11 atoms, 36 k-points): 10 s (bands at 85 k-points) and 10 s (bands at 65 k-points) on 16 vCPUs (AMD EPYC).", "r²SCAN+rVV10 single point with band energies (11 atoms, 36 k-points, bands at 26 k-points): 11 s on 4 vCPUs (AMD EPYC).", "r²SCAN+rVV10+SOC single point with band energies (11 atoms, 3×3×3 k-mesh, bands at 12 k-points): 8 s on 16 vCPUs (AMD EPYC).", "Together these used 15 vCPU-minutes."]}}